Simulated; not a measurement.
{"formula": "ZnGaON", "space_group": "P1", "property": "relaxed structure and formation energy", "method": {"name": "r²SCAN", "program": "dft", "known_error": "On compounds other than oxides and halides in our tests, it missed measured formation enthalpies by 0.06 eV per atom and volumes by 1.6% on average. Its competing phases and elements may have used any of our builds. Put on one zero, their energies agreed within 0.13 meV per atom in nine of ten, but about one magnetic run in fifty ended in another state."}, "notes": ["A learned potential took the relaxation's first steps, and DFT finished it. No distortion of lower symmetry was looked for, except any that an order of spins or orbitals brings, so the crystal may be unstable against one.", "The hull is built from a list of measured and predicted phases of these elements, in the same method. Most of those were relaxed by a learned potential and then loosely by DFT, which in a few left the potential's cell as it was.", "A label such as Zn1 counts that element's sites, in the structure's order.", "The formation energy is relative to hcp Zn, α-Ga, O₂ molecules and N₂ molecules.", "The relaxed crystal is itself among the listed phases, one from the Materials Project."], "caution": "Some of these results are doubtful; see the notes after them.", "values": {"formation_energy_eV_per_atom": -1.063, "energy_above_hull_meV_per_atom": 91, "cohesive_energy_eV_per_atom": 4.05, "band_gap_eV": 0.0, "states_at_fermi_level_per_eV_per_atom": 0.02, "unenhanced_sommerfeld_coefficient_mJ_per_K2_per_mol_of_atoms": 0.05, "density_g_per_cm3": 5.85, "volume_Å3_per_atom": 11.71, "magnetic_order": "none", "dimensions_of_bonding": 3, "is_polar": true, "nearest_neighbours_Å": {"Ga–N": 1.86, "Ga–O": 1.88, "Zn–N": 1.92, "Zn–O": 1.92}, "neighbours": {"Zn1": "1 N at 1.92 Å and 3 O (1 at 1.92, 1 at 1.95 and 1 at 2.20 Å) [ZnNO₃ tetrahedron, uneven bonds, angles 99 to 120°]", "Zn2": "4 O at 1.92 to 2.16 Å [ZnO₄ tetrahedron, uneven bonds, angles 99 to 120°]", "Zn3, Zn5 and Zn8": "2 N at 1.92 to 2.02 Å and 2 O at 1.99 to 2.18 Å [ZnN₂O₂, with angles of 103 to 114°]", "Zn4": "3 N (1 at 1.94, 1 at 1.95 and 1 at 1.96 Å) and 1 O at 2.18 Å [ZnN₃O tetrahedron, angles 105 to 115°]", "Zn6 and Zn7": "1 N at 1.92 to 1.98 Å and 3 O at 1.92 to 2.17 Å [ZnNO₃ tetrahedron, uneven bonds, angles 101 to 119°]", "Ga1": "4 N at 1.89 to 2.00 Å [GaN₄ tetrahedron, angles 106 to 112°]", "Ga2 and Ga5": "3 N at 1.86 to 2.00 Å and 1 O at 1.99 to 2.00 Å [GaN₃O tetrahedron, angles 104 to 114°]", "Ga3": "1 N at 1.87 Å and 3 O (2 at 1.93 and 1 at 1.98 Å) [GaNO₃ tetrahedron]", "Ga4, Ga6 and Ga7": "2 N at 1.87 to 1.94 Å and 2 O at 1.88 to 2.01 Å [GaN₂O₂ tetrahedron, angles 104 to 114°]", "Ga8": "3 N (2 at 1.90 and 1 at 1.95 Å) and 1 O at 1.93 Å [GaN₃O tetrahedron, angles 105 to 112°]", "O1": "3 Ga (1 at 1.98, 1 at 1.99 and 1 at 2.01 Å) and 1 Zn at 2.20 Å", "O2, O5 and O8": "2 Ga at 1.93 to 2.00 Å and 2 Zn at 1.99 to 2.17 Å", "O3": "4 Zn (3 at 1.92 and 1 at 2.12 Å)", "O4": "1 Ga at 1.88 Å and 3 Zn (1 at 1.94, 1 at 1.95 and 1 at 2.18 Å)", "O6 and O7": "1 Ga at 1.89 to 1.93 Å and 3 Zn at 1.95 to 2.18 Å", "N1, N6 and N7": "2 Ga at 1.87 to 1.95 Å and 2 Zn at 1.92 to 1.96 Å", "N2": "1 Ga at 1.86 Å and 3 Zn (1 at 1.92 and 2 at 1.94 Å)", "N3, N5 and N8": "3 Ga at 1.87 to 1.97 Å and 1 Zn at 1.98 to 2.02 Å", "N4": "4 Ga (1 at 1.89 and 3 at 2.00 Å)"}, "shortest_distances_of_other_pairs_Å": {"Zn–Ga": 3.04, "Ga–Ga": 3.08, "Zn–Zn": 3.09}, "lowest_mixture_of_other_formulas": [{"formula": "GaN", "space_group": "P6_3mc", "share_of_atoms": 0.5, "formation_energy_eV_per_atom": -0.653, "structure_is_from": "the Materials Project"}, {"formula": "ZnO", "space_group": "P6_3mc", "share_of_atoms": 0.5, "formation_energy_eV_per_atom": -1.636, "structure_is_from": "the Materials Project"}], "energy_above_that_mixture_meV_per_atom": 82}, "structure": {"cell": {"a": 6.443, "b": 6.447, "c": 10.402, "alpha": 89.97, "beta": 89.87, "gamma": 60.15}, "sites": [["Zn", "1a", 0, 0, 0], ["Zn", "1a", 0.01, 0.495, 0.0006], ["Zn", "1a", 0.1656, 0.6671, 0.7613], ["Zn", "1a", 0.1763, 0.1584, 0.7565], ["Zn", "1a", 0.504, 0.4891, 0.5204], ["Zn", "1a", 0.515, 0.4848, 0.0039], ["Zn", "1a", 0.6721, 0.6709, 0.2674], ["Zn", "1a", 0.68, 0.6665, 0.7565], ["Ga", "1a", 0.0067, 0.9952, 0.5211], ["Ga", "1a", 0.0177, 0.4921, 0.526], ["Ga", "1a", 0.1774, 0.6577, 0.2727], ["Ga", "1a", 0.1878, 0.1572, 0.2701], ["Ga", "1a", 0.508, 0.0033, 0.5213], ["Ga", "1a", 0.5133, 0.0011, 0.0144], ["Ga", "1a", 0.6698, 0.1567, 0.2716], ["Ga", "1a", 0.6798, 0.1506, 0.7629], ["O", "1a", 0.0117, 0.9937, 0.2117], ["O", "1a", 0.023, 0.4868, 0.2086], ["O", "1a", 0.1789, 0.663, 0.9648], ["O", "1a", 0.1894, 0.1532, 0.9664], ["O", "1a", 0.5035, 0.4884, 0.2121], ["O", "1a", 0.5154, 0.482, 0.7115], ["O", "1a", 0.6671, 0.6758, 0.9656], ["O", "1a", 0.6828, 0.6664, 0.4582], ["N", "1a", 0.0003, 0.9994, 0.7027], ["N", "1a", 0.0106, 0.4914, 0.7051], ["N", "1a", 0.1664, 0.6671, 0.4521], ["N", "1a", 0.1753, 0.1617, 0.452], ["N", "1a", 0.5058, 0.0029, 0.201], ["N", "1a", 0.5109, 0.9991, 0.701], ["N", "1a", 0.6705, 0.157, 0.9498], ["N", "1a", 0.6819, 0.1536, 0.4511]], "relaxed_in": "r²SCAN", "before_relaxation": {"source": "a calculated one from the Open Quantum Materials Database", "space_group": "P1", "cell": {"a": 6.466, "b": 6.466, "c": 10.436, "alpha": 89.98, "beta": 89.89, "gamma": 60.16}, "sites": [["Zn", "1a", 0, 0, 0], ["Zn", "1a", 0.0104, 0.495, 0.0009], ["Zn", "1a", 0.1667, 0.6673, 0.76], ["Zn", "1a", 0.1779, 0.1585, 0.7557], ["Zn", "1a", 0.5049, 0.4889, 0.5184], ["Zn", "1a", 0.5161, 0.4839, 0.0033], ["Zn", "1a", 0.6718, 0.672, 0.2655], ["Zn", "1a", 0.6818, 0.6667, 0.7555], ["Ga", "1a", 0.0078, 0.9954, 0.5192], ["Ga", "1a", 0.0191, 0.4919, 0.524], ["Ga", "1a", 0.1779, 0.6581, 0.2715], ["Ga", "1a", 0.1891, 0.1568, 0.2687], ["Ga", "1a", 0.5087, 0.0038, 0.5202], ["Ga", "1a", 0.5143, 0.0016, 0.012], ["Ga", "1a", 0.6701, 0.1563, 0.2701], ["Ga", "1a", 0.682, 0.1505, 0.7613], ["O", "1a", 0.0121, 0.9942, 0.2092], ["O", "1a", 0.0226, 0.4871, 0.2068], ["O", "1a", 0.18, 0.6627, 0.9623], ["O", "1a", 0.1902, 0.1529, 0.9631], ["O", "1a", 0.5044, 0.4888, 0.2097], ["O", "1a", 0.5165, 0.4828, 0.7102], ["O", "1a", 0.6677, 0.6757, 0.963], ["O", "1a", 0.6832, 0.6662, 0.4569], ["N", "1a", 0.0019, 0.9999, 0.7009], ["N", "1a", 0.012, 0.4914, 0.7032], ["N", "1a", 0.1672, 0.6674, 0.4508], ["N", "1a", 0.1763, 0.1616, 0.4506], ["N", "1a", 0.5059, 0.0036, 0.1984], ["N", "1a", 0.5121, 0.9998, 0.7], ["N", "1a", 0.6715, 0.1566, 0.9477], ["N", "1a", 0.6831, 0.1531, 0.4496]]}}, "notes_on_the_results": {"notes": ["The states at the Fermi level are averaged over about 0.1 eV. Its bands overlap so little that this average may be what gives it most of them, so they and the Sommerfeld coefficient are only rough.", "Through its 1 to 4 O and 0 to 3 N, each Zn shares corners with 3 to 8 Zn (Zn–O/N–Zn 99 to 120°) and 4 to 9 Ga. Through its 0 to 3 O and 1 to 4 N, each Ga shares corners with 4 to 9 Zn and 3 to 8 Ga (Ga–N/O–Ga 105 to 114°).", "The crystal lies 91 meV per atom above another structure of this formula, one from our own calculations in space group P3m1. That structure has a formation energy of −1.154 eV per atom and 11.6 Å³ per atom, and is listed with 4 atoms in its primitive cell. On its own mesh of k-points, that structure's gap is 1.7 eV in r²SCAN.", "No lower state came from starting with parallel spins.", "Any gap is under 0.05 eV, as the valence and conduction bands touch or nearly do.", "Its bands, in r²SCAN, touch or overlap only slightly, and that functional can close a real gap."]}, "run_times": {"relaxation_and_ground_state": ["The learned potential PET-MAD, first guess at the structure, which DFT may not use (32 atoms): 14 s on 4 vCPUs (AMD EPYC).", "r²SCAN single point, 5 runs (32 atoms): from 25 s (32 k-points, spin-polarised) to 73 s (256 k-points) on 16 vCPUs (AMD EPYC), summing to 3.7 min.", "r²SCAN relaxation, 2 runs (32 atoms): 36 s (60 k-points, 4 steps) and 41 s (108 k-points, 3 steps) on 16 vCPUs (AMD EPYC).", "r²SCAN single point with band energies, 3 runs (32 atoms, 120 k-points): from 44 s (bands at 17 k-points) to 2.1 min (bands at 304 k-points) on 16 vCPUs (AMD EPYC), summing to 3.6 min.", "Together these used 2.3 vCPU-hours."]}}